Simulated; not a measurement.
{"formula": "C15H18N2O4S", "space_group": "P-1", "property": "electric field gradients and quadrupole couplings", "method": {"name": "r²SCAN+rVV10", "program": "dft", "known_error": "In our tests on 74 crystals, 83 quadrupole couplings of various elements lay typically 10% from the measured ones, and within 25% four times in five, though small ones can be far off."}, "notes": ["The gradients are for atoms at rest. Vzz is the tensor's principal value of largest size. A coupling is the size of eQVzz/h, for the isotope's tabulated quadrupole moment Q (Stone, IAEA, INDC(NDS)-0833, 2021). A site's number counts its element's sites in the structure's order.", "Our tests had no ²H, and no ¹⁴N in a molecule. Where water or a CH₃, NH₃ or NH₄ group turns, a measured coupling is an average, and can be far smaller.", "The remaining notes are on the crystal's structure and ground state.", "In a crystal of molecules, the gap in r²SCAN+rVV10 was typically 35 to 45% narrower than by G₀W₀ in our tests."], "caution": "Some of these results are doubtful; see the notes after them.", "values": {"sites": {"C1": {"Vzz_1e21_V_per_m2": 3.3, "asymmetry": 0.31}, "C2": {"Vzz_1e21_V_per_m2": 3.27, "asymmetry": 0.43}, "C3": {"Vzz_1e21_V_per_m2": 1.98, "asymmetry": 0.16}, "C4": {"Vzz_1e21_V_per_m2": 1.97, "asymmetry": 0.86}, "C5": {"Vzz_1e21_V_per_m2": 3.61, "asymmetry": 0.68}, "C6": {"Vzz_1e21_V_per_m2": 3.36, "asymmetry": 0.17}, "C7": {"Vzz_1e21_V_per_m2": 2.62, "asymmetry": 0.4}, "C8": {"Vzz_1e21_V_per_m2": 2.91, "asymmetry": 0.01}, "C9": {"Vzz_1e21_V_per_m2": 0.91, "asymmetry": 0.46}, "C10": {"Vzz_1e21_V_per_m2": -2.92, "asymmetry": 0.36}, "C11": {"Vzz_1e21_V_per_m2": 1.53, "asymmetry": 0.62}, "C12": {"Vzz_1e21_V_per_m2": 3.39, "asymmetry": 0.21}, "C13": {"Vzz_1e21_V_per_m2": 4.65, "asymmetry": 0.18}, "C14": {"Vzz_1e21_V_per_m2": 1.97, "asymmetry": 0.36}, "C15": {"Vzz_1e21_V_per_m2": 2.0, "asymmetry": 0.24}, "H1": {"Vzz_1e21_V_per_m2": 2.74, "asymmetry": 0.04, "isotope": "2H", "quadrupole_coupling_size_MHz": 0.189, "highest_NQR_line_MHz": 0.144}, "H2": {"Vzz_1e21_V_per_m2": 2.72, "asymmetry": 0.06, "isotope": "2H", "quadrupole_coupling_size_MHz": 0.188, "highest_NQR_line_MHz": 0.144}, "H3": {"Vzz_1e21_V_per_m2": 2.54, "asymmetry": 0.07, "isotope": "2H", "quadrupole_coupling_size_MHz": 0.176, "highest_NQR_line_MHz": 0.135}, "H4": {"Vzz_1e21_V_per_m2": 2.62, "asymmetry": 0.07, "isotope": "2H", "quadrupole_coupling_size_MHz": 0.181, "highest_NQR_line_MHz": 0.139}, "H5": {"Vzz_1e21_V_per_m2": 2.77, "asymmetry": 0.03, "isotope": "2H", "quadrupole_coupling_size_MHz": 0.191, "highest_NQR_line_MHz": 0.145}, "H6": {"Vzz_1e21_V_per_m2": 2.93, "asymmetry": 0.07, "isotope": "2H", "quadrupole_coupling_size_MHz": 0.203, "highest_NQR_line_MHz": 0.155}, "H7": {"Vzz_1e21_V_per_m2": 2.82, "asymmetry": 0.03, "isotope": "2H", "quadrupole_coupling_size_MHz": 0.195, "highest_NQR_line_MHz": 0.148}, "H8": {"Vzz_1e21_V_per_m2": 2.89, "asymmetry": 0.05, "isotope": "2H", "quadrupole_coupling_size_MHz": 0.2, "highest_NQR_line_MHz": 0.152}, "H9": {"Vzz_1e21_V_per_m2": 2.91, "asymmetry": 0.06, "isotope": "2H", "quadrupole_coupling_size_MHz": 0.201, "highest_NQR_line_MHz": 0.154}, "H10": {"Vzz_1e21_V_per_m2": 2.88, "asymmetry": 0.06, "isotope": "2H", "quadrupole_coupling_size_MHz": 0.199, "highest_NQR_line_MHz": 0.153}, "H11": {"Vzz_1e21_V_per_m2": 2.8, "asymmetry": 0.05, "isotope": "2H", "quadrupole_coupling_size_MHz": 0.193, "highest_NQR_line_MHz": 0.147}, "H12": {"Vzz_1e21_V_per_m2": 2.91, "asymmetry": 0.07, "isotope": "2H", "quadrupole_coupling_size_MHz": 0.201, "highest_NQR_line_MHz": 0.154}, "H13": {"Vzz_1e21_V_per_m2": 3.16, "asymmetry": 0.19, "isotope": "2H", "quadrupole_coupling_size_MHz": 0.218, "highest_NQR_line_MHz": 0.174}, "H14": {"Vzz_1e21_V_per_m2": 2.72, "asymmetry": 0.06, "isotope": "2H", "quadrupole_coupling_size_MHz": 0.188, "highest_NQR_line_MHz": 0.144}, "H15": {"Vzz_1e21_V_per_m2": 2.7, "asymmetry": 0.04, "isotope": "2H", "quadrupole_coupling_size_MHz": 0.186, "highest_NQR_line_MHz": 0.142}, "H16": {"Vzz_1e21_V_per_m2": 2.66, "asymmetry": 0.03, "isotope": "2H", "quadrupole_coupling_size_MHz": 0.184, "highest_NQR_line_MHz": 0.139}, "H17": {"Vzz_1e21_V_per_m2": 2.88, "asymmetry": 0.06, "isotope": "2H", "quadrupole_coupling_size_MHz": 0.199, "highest_NQR_line_MHz": 0.152}, "H18": {"Vzz_1e21_V_per_m2": 2.81, "asymmetry": 0.05, "isotope": "2H", "quadrupole_coupling_size_MHz": 0.194, "highest_NQR_line_MHz": 0.148}, "O1": {"Vzz_1e21_V_per_m2": -15.4, "asymmetry": 0.16, "isotope": "17O", "quadrupole_coupling_size_MHz": 9.56, "highest_NQR_line_MHz": 2.85}, "O2": {"Vzz_1e21_V_per_m2": 11.8, "asymmetry": 0.17, "isotope": "17O", "quadrupole_coupling_size_MHz": 7.29, "highest_NQR_line_MHz": 2.17}, "O3": {"Vzz_1e21_V_per_m2": 11.7, "asymmetry": 0.18, "isotope": "17O", "quadrupole_coupling_size_MHz": 7.23, "highest_NQR_line_MHz": 2.15}, "O4": {"Vzz_1e21_V_per_m2": -16.8, "asymmetry": 0.13, "isotope": "17O", "quadrupole_coupling_size_MHz": 10.4, "highest_NQR_line_MHz": 3.11}, "N1": {"Vzz_1e21_V_per_m2": -11.1, "asymmetry": 0.07, "Vzz_axis": "at 75° to its shortest bond (to C)", "isotope": "14N", "quadrupole_coupling_size_MHz": 5.51, "highest_NQR_line_MHz": 4.23}, "N2": {"Vzz_1e21_V_per_m2": -6.19, "asymmetry": 0.53, "Vzz_axis": "at 89° to the line to its nearest atom, an H", "isotope": "14N", "quadrupole_coupling_size_MHz": 3.06, "highest_NQR_line_MHz": 2.7}, "S": {"Vzz_1e21_V_per_m2": 3.61, "asymmetry": 0.23, "isotope": "33S", "quadrupole_coupling_size_MHz": 6.05, "highest_NQR_line_MHz": 3.05}}}, "structure": {"cell": {"a": 8.088, "b": 9.72, "c": 10.288, "alpha": 94.61, "beta": 108.71, "gamma": 107.03}, "sites": [["C", "2i", 0.0085, 0.1233, 0.1744], ["C", "2i", 0.0159, 0.0864, 0.7094], ["C", "2i", 0.1787, 0.99, 0.9056], ["C", "2i", 0.1898, 0.1243, 0.839], ["C", "2i", 0.2273, 0.6383, 0.1483], ["C", "2i", 0.2291, 0.6288, 0.7217], ["C", "2i", 0.2375, 0.642, 0.859], ["C", "2i", 0.2464, 0.5062, 0.6553], ["C", "2i", 0.253, 0.6158, 0.2955], ["C", "2i", 0.2546, 0.5287, 0.932], ["C", "2i", 0.2612, 0.3994, 0.8628], ["C", "2i", 0.2622, 0.393, 0.7265], ["C", "2i", 0.2687, 0.2721, 0.9303], ["C", "2i", 0.3162, 0.0357, 0.8362], ["C", "2i", 0.4164, 0.0934, 0.3216], ["H", "2i", -0.0091, 0.7648, 0.8057], ["H", "2i", 0.0413, 0.1112, 0.6148], ["H", "2i", 0.0736, 0.8558, 0.27], ["H", "2i", 0.1013, 0.1224, 0.1171], ["H", "2i", 0.1209, 0.5982, 0.3103], ["H", "2i", 0.2304, 1.004, 0.0183], ["H", "2i", 0.3533, 0.7168, 0.3662], ["H", "2i", 0.2115, 0.7173, 0.6669], ["H", "2i", 0.2339, 0.7401, 0.9127], ["H", "2i", 0.2493, 0.4981, 0.5505], ["H", "2i", 0.2795, 0.2983, 0.6768], ["H", "2i", 0.2905, 0.977, 0.7339], ["H", "2i", 0.3039, 0.4589, 0.1165], ["H", "2i", 0.3021, 0.525, 0.3222], ["H", "2i", 0.3566, 0.9751, 0.2829], ["H", "2i", 0.4189, 0.1538, 0.237], ["H", "2i", 0.4607, 0.0864, 0.9035], ["H", "2i", 0.4446, 0.8807, 0.6012], ["O", "2i", 0.1772, 0.739, 0.1044], ["O", "2i", 0.3077, 0.0868, 0.534], ["O", "2i", 0.3304, 0.3061, 0.4226], ["O", "2i", 0.3356, 0.2851, 0.0583], ["N", "2i", 0.0672, 0.0747, 0.3091], ["N", "2i", 0.2649, 0.5389, 0.0704], ["S", "2i", 0.2849, 0.1498, 0.4097]], "relaxed_in": "r²SCAN+rVV10", "starting_structure": "a measured one from the Crystallography Open Database"}, "ground_state": {"method": "r²SCAN+rVV10", "program": "dft", "energy_above_hull_meV_per_atom": 214, "magnetic_order": "none"}, "notes_on_the_results": {"notes": ["By Löwdin's projections, N1's p orbital along the axis of Vzz holds 1.73 electrons, and the two across it 1.18 each on average; N2's p orbital along the axis of Vzz holds 1.57 electrons, and the two across it 1.25 each on average. These counts move charge from anions to cations, so they compare only between sites with like neighbours, and to about 0.03 electron. In our tests such counts followed large changes of a gradient, but not always those of about 10%.", "Where the asymmetry is near 1, Vzz's sign and axis say little.", "The remaining notes are on the crystal's structure and ground state.", "Its volume ends 7% smaller than in the measured structure from which it began. The calculation leaves out thermal and zero-point expansion."]}, "run_times": {"this_property": ["r²SCAN+rVV10 single point with electric field gradients (80 atoms, 60 k-points): 38 s on 16 vCPUs (Intel Xeon).", "r²SCAN+rVV10 single point (80 atoms, 60 k-points): 54 s on 16 vCPUs (AMD EPYC).", "Together these used 25 vCPU-minutes."]}}